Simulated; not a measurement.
{"formula": "LaRhGe3", "space_group": "I4mm", "property": "surface energy and work function", "of": {"face": "(1 0 1)", "terminations": ["La, with Ge at 0.97 Å beneath it as cut", "Ge, with Ge at 0.64 Å and Rh at 1.62 Å beneath it as cut"]}, "method": {"name": "r²SCAN on a slab", "program": "dft", "known_error": "In our r²SCAN tests, work functions were 0.2 eV too low on average and up to 0.7 (37 faces of 16 crystals), and five elements' mean surface energies within 21% of measurement; compounds' are untested."}, "notes": ["The surface stress is rough: in our test on one face of a metal, it went from 0.8 to 1.9 N/m with the mesh and the thickness.", "The cut breaks 24.5 La–Ge (3.24 to 3.45 Å), 8.2 La–Rh (3.53 Å), 4.1 Ge–Ge (2.73 Å) and 4.1 Rh–Ge (2.45 Å) bonds per nm², for the two new faces together.", "The slab's two sides differ, so its energy and stress are their means, and any pair of numbers is in the order of the terminations.", "The slab is bare and stoichiometric. A learned potential (PET-OMat) chose its cut and starting positions, from which r²SCAN relaxed it, with its middle held. A reconstruction may have been missed, and no other thickness was tried."], "values": {"mean_surface_energy_J_per_m2": 1.21, "work_function_eV": [2.25, 4.74], "mean_tensile_surface_stress_averaged_over_directions_N_per_m": 1.5, "outer_atoms_move_out_from_slab_middle_A": [{"La": -0.32}, {"Ge": -0.03}]}, "structure": {"cell": {"a": 4.44, "c": 10.075}, "sites": [["La", "2a", 0, 0, 0], ["Rh", "2a", 0, 0, 0.3404], ["Ge", "2a", 0, 0, 0.5798], ["Ge", "4b", 0, 0.5, 0.238]], "relaxed_in": "r²SCAN", "starting_structure": "a calculated one from the Materials Project", "slab": {"atoms": 20, "thickness_A": 16.3, "surface_cell": {"a": 4.44, "b": 5.94, "gamma": 112.0}}}, "ground_state": {"method": "r²SCAN", "program": "dft", "energy_above_hull_meV_per_atom": 0, "magnetic_order": "none"}, "notes_on_the_results": {"notes": ["Another cut of this face gives 1.18 J/m², as the mean of its two sides."]}, "run_times": {"this_property": ["The learned potential PET-OMat, first guess at the structure, which DFT may not use (5 atoms): 9 s on 4 vCPUs (AMD EPYC).", "The learned potential PET-OMat, screening and relaxations of candidate slabs, 3 runs (at most 112 atoms): from 28 s (1 face) to 96 s (12 faces) on 16 vCPUs, summing to 2.6 min.", "r²SCAN relaxation in a fixed cell, 4 runs (cell with vacuum, 5 steps): from 18 s (15 atoms, 81 k-points) to 2.7 min (40 atoms, 35 k-points) on 16 vCPUs (AMD EPYC), summing to 5.4 min.", "r²SCAN single point, 4 runs: from 66 s (10 atoms, 1,120 k-points) to 2.9 min (40 atoms, 70 k-points, cell with vacuum) on 16 vCPUs (AMD EPYC), summing to 6.5 min.", "r²SCAN single point, 4 runs: from 23 s (5 atoms, 13×13×13 k-mesh) to 78 s (5 atoms, 2,704 k-points) on 4 vCPUs (AMD EPYC), summing to 3.7 min.", "Together these used 4.1 vCPU-hours.", "These runs were for 4 cuts of its faces together."]}}